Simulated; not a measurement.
{"formula": "Ti2V4Si3C3", "space_group": "C2/c", "property": "plasma frequency and Fermi velocity", "method": {"name": "r²SCAN", "program": "The DFT code and BoltzTraP2 26.3.1", "known_error": "In our tests on 28 metals, its plasma frequencies missed the measured ones by 13% in the median and were mostly too high, most of all in the magnets Fe and FeSn, at 1.7 and 2.6 times the measured."}, "notes": ["BoltzTraP2 interpolated the bands from 1530 irreducible k-points. The sums over the Fermi surface are at 300 K, without spin–orbit coupling. The plasma frequency is Drude's, unscreened. All electrons are taken to have one mean free path λ, which isn't calculated. Correlations that make electrons heavier are left out."], "structure": {"cell": {"a": 8.852, "b": 5.118, "c": 12.696, "beta": 103.56}, "sites": [["Ti", "8f", 0.0485, 0.0824, 0.8988], ["V", "8f", 0.1129, 0.4144, 0.0883], ["V", "8f", 0.2216, 0.4176, 0.4116], ["Si", "4e", 0, 0.5395, 0.25], ["Si", "8f", 0.188, 0.1041, 0.2502], ["C", "4c", 0.25, 0.25, 0], ["C", "8f", 0.0838, 0.2514, 0.5]], "relaxed_in": "r²SCAN", "starting_structure": "a calculated one from the Open Quantum Materials Database"}, "values": {"plasma_frequency_eV": 3.2, "rms_fermi_velocity_1e5_m_per_s": 2.93, "resistivity_times_mean_free_path_1e-16_ohm_m2": 16.1, "lowest_plasma_frequency_eV": 1.78, "highest_plasma_frequency_eV": 3.8, "resistivity_times_mean_free_path_along_best_axis_1e-16_ohm_m2": 12.3, "resistivity_times_mean_free_path_along_worst_axis_1e-16_ohm_m2": 38.8}, "ground_state": {"method": "r²SCAN", "program": "dft", "energy_above_hull_meV_per_atom": 56, "magnetic_order": "none"}, "notes_on_the_results": {"notes": ["The plasma frequency is 3.80 eV at 2° from a, 3.61 along b and 1.78 at 2° from the normal to the ab plane, with a root mean square of 3.20. On their own k-mesh, these sums have 0.53 states per eV and atom at the Fermi level.", "The resistivity times λ is 12.3 × 10⁻¹⁶ Ω m² at 2° from a, 12.6 along b and 38.8 at 2° from the normal to the ab plane, with a harmonic mean of 16.1."]}, "run_times": {"this_property": ["r²SCAN single point with band energies, 8 runs (24 atoms, 160 k-points): from 12 s (bands at 86 k-points) to 83 s (bands at 604 k-points) on 16 vCPUs (AMD EPYC), summing to 6.6 min.", "BoltzTraP2, band interpolation and Boltzmann transport, 4 runs (24 atoms): from 3 s (10 bands, 86 irreducible k-points) to 13 s (11 bands, 1,530 irreducible k-points) on 4 vCPUs (AMD EPYC), summing to 26 s.", "Together these used 1.8 vCPU-hours."]}}